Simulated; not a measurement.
{"formula": "Cu2MoS4", "space_group": "P-42m", "property": "point defect", "of": {"defect": "interstitial S"}, "method": {"name": "r²SCAN+rVV10 supercell at one k-point, searched from several starting structures in PBEsol, corrected for its size, and set against HSE06's band edges", "program": "VASP 6.6.1, with our DFT code for the band edges and the permittivity, and pydefect 0.10.1 for the correction"}, "notes": ["Charges from +2 to −2 were calculated, in a supercell of 56 atoms whose images lie 10.7 Å apart. There, at one mean-value k-point, away from Γ, VASP relaxed 17 defect structures with PBEsol, and then, with r²SCAN+rVV10, the best at each charge that the defect held. A relaxation stops, often at its first step in the second functional, once it is predicted to gain under 4 meV more in the first or 8 meV in the second, and that gain is counted. One that runs out of steps may have up to 50 meV left. The size correction (after Kumagai and Oba) uses a static permittivity of 5.0 to 7.7 by axis.", "Each charge's spin was chosen at a k-point that splits degenerate levels, and in PBEsol unless another came close there, so a higher one may be the true one. Only its likeliest places were calculated, so a lower one may have been missed. Only the nearest neighbours are listed, so longer bonds may be left out.", "The remaining notes are on the crystal's structure and ground state.", "r²SCAN+rVV10 puts Cu's and Ag's filled d levels too high, so such a compound's gap is typically 0.6 to 1.1 eV too narrow, and can close."], "caution": "Some of these results are doubtful; see the notes after them.", "structure": {"cell": {"a": 5.36, "c": 5.166}, "sites": [["Cu", "2e", 0.5, 0, 0], ["Mo", "1a", 0, 0, 0], ["S", "4n", 0.2404, 0.2404, 0.2494]], "relaxed_in": "r²SCAN+rVV10", "starting_structure": "a calculated one from the Alexandria database"}, "values": {"host_band_gap_eV": 1.83, "stable_charges": null, "transition_levels": [{"charges": "+1/0", "above_valence_band_eV": null, "below_conduction_band_eV": null}, {"charges": "0/-1", "above_valence_band_eV": null, "below_conduction_band_eV": null}], "formation_energy_with_fermi_level_at_valence_band_top_eV": {"+1": null, "0": null, "-1": 3.43}, "formation_energy_with_fermi_level_in_mid_gap_eV": null, "growth_for_these_energies": {"favours_the_defect": "most", "chemical_potentials_from_elements_at_0_K_eV": {"S": -0.06}, "in_equilibrium_with": ["the phases into which the crystal would decompose, in its place", "solid CuS from our own calculations", "solid CuS₂ from the Materials Project"]}, "opposite_growth": {"chemical_potentials_from_elements_at_0_K_eV": {"S": -0.41}, "in_equilibrium_with": ["the phases into which the crystal would decompose, in its place", "solid CuS from our own calculations", "solid Cu₃S₂ (structure by analogy)"], "adds_to_formation_energy_eV": 0.35}, "unpaired_electrons": {"+1": 1, "0": 0, "-1": 1}}, "ground_state": {"method": "r²SCAN+rVV10", "program": "our DFT code", "energy_above_hull_meV_per_atom": 75, "magnetic_order": "none"}, "notes_on_the_results": {"notes": ["Aligned by the mean electrostatic potential, HSE06's valence-band top lies 0.49 eV below r²SCAN+rVV10's, and its conduction-band bottom 0.18 eV above r²SCAN+rVV10's, whose gap is 1.16 eV with the supercell's settings. Unless it is said below, a deep level stays put while those edges move, so its depth changes by that edge's shift.", "It isn't clear whether one of its orbitals shifts with a band edge from r²SCAN to HSE06, which leaves its donor level (between 1.10 and 1.59 eV below the conduction-band bottom) unsettled.", "At a charge of −1, with one unpaired electron and 62% of the atoms' spin on one Mo, it has 1 S at 2.01 Å and 1 Cu at 2.24 Å, and one S atom has moved 1.0 Å away from it. At a charge of 0, it has 1 S at 2.01 Å and 1 Cu at 2.20 Å, and one S atom has moved 1.0 Å away from it. At a charge of +1, with one unpaired electron and 35% of the atoms' spin on two S, it has 1 S at 2.04 Å, 2 Cu at 2.30 Å and 1 Mo at 2.45 Å, and one S atom has moved 0.9 Å away from it.", "At a charge of +2 it or the atoms near it can rearrange, but the best such structure that was found seems to miss being stable by 0.47 eV (which isn't settled) where it comes nearest: it has 1 S at 2.09 Å, 2 Cu at 2.39 Å and 1 Mo at 2.49 Å.", "These energies put the crystal 75 meV per atom above its competing phases of other formulas, so it is taken as level with them, which narrows the chemical potentials' range or fixes them. From its element at 0 K, whatever else that would form, it costs 0.06 eV less.", "The following capture's numbers are only for information, and aren't settled, since the energy of one of its two charges isn't. At a charge of +1 the defect can capture an electron from the conduction-band bottom, which frees 1.10 eV. Its luminescence isn't settled, since with the atoms held the charge of 0 came out below its relaxed state, so these numbers are only for information. The relaxation is −0.09 eV within the cell, and −0.07 eV with the correction for its size, which would put the emission's peak at 1.17 eV.", "This method gives each carrier all of its band edge's move from r²SCAN to HSE06, or none of it, though a carrier may really take a part. Carriers that several atoms near the defect share are given none, which may leave the calculated state too low at a charge of +2 and +1. Carriers in a wide orbital are given all of it, which raises the calculated state by 0.4 eV at a charge of −2, and may be too much. So the energy at a charge of +2, +1 or −2 turns on that, and isn't settled. That leaves the list of stable charges and the level (+1/0) unsettled.", "At a charge of 0 the search missed a lower structure, that of the next charge, so its energy and levels aren't settled. That charge may be the lowest in mid-gap, so the energy there isn't settled.", "These numbers aren't settled, and are only for information. The charges that came out stable are +1, 0 and −1. With the Fermi level at the valence-band top, the formation energy came out at 1.39 eV at a charge of +2, 0.92 eV at +1, 1.65 eV at 0 and 6.66 eV at −2. Counted from the valence-band top, the runs put the level (+1/0) at 0.73 eV and the level (0/−1) at 1.78 eV. In mid-gap the formation energy came out at 1.65 eV.", "No growth is in equilibrium with so unstable a crystal. Its own atoms' chemical potentials are on average 0.08 eV higher than those that are used, and one element's may be many times that, which would shift the formation energies, but not the levels.", "The remaining notes are on the crystal's structure and ground state.", "Another structure of this formula, one built by analogy with a form of Cu₂WS₄, in space group I-42m, lies 7 meV per atom below the crystal."], "on_the_method": {"known_error": "This sort of defect wasn't checked systematically, but donors' levels deeper than 0.1 eV were 0.4 eV from measured ones on average, and anion vacancies' 0.6 eV; formation energies were 0.5 eV off for Schottky and Frenkel pairs, nearly all in halides, and a like calculation of neutral oxygen vacancies was 0.8 eV off."}}, "run_times": {"this_property": ["Our DFT code, r²SCAN single point, 2 runs (7 atoms): 6 s (54 k-points) and 12 s (250 k-points) on 4 vCPUs (AMD EPYC).", "Our DFT code, r²SCAN single point with band energies, 2 runs (7 atoms, 54 k-points): 8 s (bands at 62 k-points) and 10 s (bands at 24 k-points) on 4 vCPUs (AMD EPYC).", "Our DFT code, HSE06 single point with band energies (7 atoms, 108 k-points, bands at 7 k-points): 61 s on 16 vCPUs (AMD EPYC).", "Our DFT code, r²SCAN single point with band energies (7 atoms, 128 k-points, bands at 4 k-points): 7 s on 4 vCPUs (Intel Xeon).", "Our DFT code, r²SCAN DFPT Γ-point phonons, permittivity and Born charges with their ground state (7 atoms, 96 k-points, further k-points of its own for the field's response): 15 s on 16 vCPUs (AMD EPYC).", "pydefect, finite-size charge corrections, 17 runs: 2 to 3 s each on 4 vCPUs (AMD EPYC), summing to 36 s.", "Its runs, timed or not, include those on the perfect crystal, and any on an element, but not those behind its hull of competing phases."]}}